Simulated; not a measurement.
{"material": "amorphous Ba₀.₇Sr₀.₃O₁ on GaN", "family": "amorphous insulators on GaN and silicon carbide", "design": {"channel": "GaN", "host": "Ba", "guest": "Sr", "share": 0.3, "nitrogen": 0}, "what": "one periodic stack of amorphous Ba₀.₇Sr₀.₃O₁ and GaN(0001), with two interfaces", "formula": "Ba35Ga120Sr15H18N120O59", "method": "Quenched from the melt with the learned potential PET-MAD, and partly relaxed in r²SCAN with the channel's inner planes held. The barriers use this stack's line-up, HSE06 edges for the channel, and dielectric-dependent PBE0 edges for the vibrating glass. The channel is two mirrored halves, whose backs are capped with hydrogen and face each other across a gap.", "check_against_measurements": {"summary": "Barriers for holes were compared with 18 photoemission values from three groups, mostly of simple oxides on GaN. A change of insulator within one group's values was 0.63 eV off, against 1.03 eV for predicting no change, but among the metal oxides alone it was hardly better than predicting no change. Barriers for electrons failed the same check (1.6 eV off, no better than no change), and oxynitrides, the interface's own dipole and the other properties are unchecked.", "properties": {"barrier for holes": {"bar": "missed, with an error in a change of 0.63 eV, where 0.5 was allowed and predicting no change gives 1.03", "least_change_taken_as_resolved": "0.65 eV"}}, "failed": {"barrier for electrons": "an error in a change of 1.63 eV, against a bar of 0.50 and 1.60 for predicting no change"}}, "known_limit": "Against 12 measured cases on GaN and SiC, ten of this method's conduction edges were within about 0.8 eV, as often high as low. MgO's was about 3 eV too low, and that of an oxide of Al and Ti 1.5 eV too high. So a change in the barrier for electrons between insulators was no better than predicting none.", "caveats": ["By our own rule, a cell is partly crystallised if its cations' strongest Bragg peak is over half a perfect crystal's. Glassy ones have 0.15 to 0.4 of it, and some lie between.", "The hybrid's gaps of these glasses can miss those of real films by about 2 eV either way. Silica's is 9.9 eV against a measured 8.9 (Afanas'ev and Stesmans, 2000), and MgO's barriers on GaN are 2.3 eV for holes and 0.1 for electrons, against a measured 1.2 and 2.8 (Supardan and colleagues, 2019)."], "quench_ps": 13.8, "partly_crystallised": false, "strongest_bragg_peak_of_the_cations": 0.346, "barriers_ev": {"electrons": -0.167, "holes": 0.641}, "r2scan_gap_at_one_k_point_ev": 1.79, "largest_force_left_ev_angstrom": 0.048, "structure_from_learned_potential": {"lattice_angstrom": [[9.567, 5.524, 0.0], [-9.567, 5.524, 0.0], [0.0, 0.0, 56.357]], "sites_fractional": [["Ga", 0.0146, 0.4942, 0.4954], ["Ga", 0.1645, 0.8282, 0.4993], ["Ga", 0.006, 0.0004, 0.5004], ["Ga", 0.1758, 0.3517, 0.4963], ["Ga", 0.3128, 0.6545, 0.4954], ["Ga", 0.3398, 0.1925, 0.4983], ["Ga", 0.4894, 0.4866, 0.4965], ["Ga", 0.6562, 0.8362, 0.5011], ["Ga", 0.4981, 0.0196, 0.4979], ["Ga", 0.6595, 0.3114, 0.4973], ["Ga", 0.8253, 0.6542, 0.5011], ["Ga", 0.8419, 0.1667, 0.4989], ["N", 0.1602, 0.6691, 0.4837], ["N", 0.3252, 0.0087, 0.4883], ["N", 0.165, 0.1735, 0.4871], ["N", 0.3409, 0.5077, 0.4838], ["N", 0.4857, 0.8352, 0.4891], ["N", 0.5117, 0.3359, 0.4842], ["N", 0.6599, 0.6641, 0.4894], ["N", 0.8329, 0.9937, 0.4885], ["N", 0.6747, 0.1585, 0.4848], ["N", 0.8344, 0.4882, 0.4894], ["N", 0.9941, 0.8255, 0.4886], ["N", 0.0009, 0.3267, 0.4843], ["Ga", 0.166, 0.6677, 0.4502], ["Ga", 0.3316, 0.0009, 0.4526], ["Ga", 0.1657, 0.1667, 0.4522], ["Ga", 0.3341, 0.5005, 0.4501], ["Ga", 0.499, 0.8341, 0.4528], ["Ga", 0.5012, 0.3332, 0.4506], ["Ga", 0.6662, 0.6671, 0.4532], ["Ga", 0.8337, 0.9992, 0.4531], ["Ga", 0.6684, 0.1658, 0.451], ["Ga", 0.8332, 0.4988, 0.4527], ["Ga", 0.999, 0.8322, 0.4532], ["Ga", 0.9993, 0.3315, 0.4506], ["N", 0.0, 0.5, 0.4404], ["N", 0.1667, 0.8333, 0.4404], ["N", 0.0, 0.0, 0.4404], ["N", 0.1667, 0.3333, 0.4404], ["N", 0.3333, 0.6667, 0.4404], ["N", 0.3333, 0.1667, 0.4404], ["N", 0.5, 0.5, 0.4404], ["N", 0.6667, 0.8333, 0.4404], ["N", 0.5, 0.0, 0.4404], ["N", 0.6667, 0.3333, 0.4404], ["N", 0.8333, 0.6667, 0.4404], ["N", 0.8333, 0.1667, 0.4404], ["Ga", 0.0, 0.5, 0.4057], ["Ga", 0.1667, 0.8333, 0.4057], ["Ga", 0.0, 0.0, 0.4057], ["Ga", 0.1667, 0.3333, 0.4057], ["Ga", 0.3333, 0.6667, 0.4057], ["Ga", 0.3333, 0.1667, 0.4057], ["Ga", 0.5, 0.5, 0.4057], ["Ga", 0.6667, 0.8333, 0.4057], ["Ga", 0.5, 0.0, 0.4057], ["Ga", 0.6667, 0.3333, 0.4057], ["Ga", 0.8333, 0.6667, 0.4057], ["Ga", 0.8333, 0.1667, 0.4057], ["N", 0.1667, 0.6667, 0.3943], ["N", 0.3333, 1.0, 0.3943], ["N", 0.1667, 0.1667, 0.3943], ["N", 0.3333, 0.5, 0.3943], ["N", 0.5, 0.8333, 0.3943], ["N", 0.5, 0.3333, 0.3943], ["N", 0.6667, 0.6667, 0.3943], ["N", 0.8333, 1.0, 0.3943], ["N", 0.6667, 0.1667, 0.3943], ["N", 0.8333, 0.5, 0.3943], ["N", 0.0, 0.8333, 0.3943], ["N", 1.0, 0.3333, 0.3943], ["Ga", 0.1667, 0.6667, 0.3596], ["Ga", 0.3333, 1.0, 0.3596], ["Ga", 0.1667, 0.1667, 0.3596], ["Ga", 0.3333, 0.5, 0.3596], ["Ga", 0.5, 0.8333, 0.3596], ["Ga", 0.5, 0.3333, 0.3596], ["Ga", 0.6667, 0.6667, 0.3596], ["Ga", 0.8333, 1.0, 0.3596], ["Ga", 0.6667, 0.1667, 0.3596], ["Ga", 0.8333, 0.5, 0.3596], ["Ga", 0.0, 0.8333, 0.3596], ["Ga", 1.0, 0.3333, 0.3596], ["N", 0.0, 0.5, 0.3482], ["N", 0.1667, 0.8333, 0.3482], ["N", 0.0, 0.0, 0.3482], ["N", 0.1667, 0.3333, 0.3482], ["N", 0.3333, 0.6667, 0.3482], ["N", 0.3333, 0.1667, 0.3482], ["N", 0.5, 0.5, 0.3482], ["N", 0.6667, 0.8333, 0.3482], ["N", 0.5, 0.0, 0.3482], ["N", 0.6667, 0.3333, 0.3482], ["N", 0.8333, 0.6667, 0.3482], ["N", 0.8333, 0.1667, 0.3482], ["Ga", 0.0, 0.5, 0.3135], ["Ga", 0.1667, 0.8333, 0.3135], ["Ga", 0.0, 0.0, 0.3135], ["Ga", 0.1667, 0.3333, 0.3135], ["Ga", 0.3333, 0.6667, 0.3135], ["Ga", 0.3333, 0.1667, 0.3135], ["Ga", 0.5, 0.5, 0.3135], ["Ga", 0.6667, 0.8333, 0.3135], ["Ga", 0.5, 0.0, 0.3135], ["Ga", 0.6667, 0.3333, 0.3135], ["Ga", 0.8333, 0.6667, 0.3135], ["Ga", 0.8333, 0.1667, 0.3135], ["N", 0.1667, 0.6667, 0.3022], ["N", 0.3333, 1.0, 0.3022], ["N", 0.1667, 0.1667, 0.3022], ["N", 0.3333, 0.5, 0.3022], ["N", 0.5, 0.8333, 0.3022], ["N", 0.5, 0.3333, 0.3022], ["N", 0.6667, 0.6667, 0.3022], ["N", 0.8333, 1.0, 0.3022], ["N", 0.6667, 0.1667, 0.3022], ["N", 0.8333, 0.5, 0.3022], ["N", 0.0, 0.8333, 0.3022], ["N", 1.0, 0.3333, 0.3022], ["H", 0.3333, 1.0, 0.2841], ["H", 0.1667, 0.1667, 0.2841], ["H", 0.3333, 0.5, 0.2841], ["H", 0.5, 0.8333, 0.2841], ["H", 0.6667, 0.6667, 0.2841], ["H", 0.6667, 0.1667, 0.2841], ["H", 0.8333, 0.5, 0.2841], ["H", 0.0, 0.8333, 0.2841], ["H", 1.0, 0.3333, 0.2841], ["Ga", 0.9969, 0.4999, 0.997], ["Ga", 0.1744, 0.8414, 0.9965], ["Ga", 0.0022, 0.0072, 0.9983], ["Ga", 0.1769, 0.3221, 0.0013], ["Ga", 0.3357, 0.6631, 0.9981], ["Ga", 0.3364, 0.1805, 0.0025], ["Ga", 0.4772, 0.4777, 0.0042], ["Ga", 0.6743, 0.8214, 0.999], ["Ga", 0.5285, 0.0128, 0.9996], ["Ga", 0.6664, 0.3494, 0.001], ["Ga", 0.8225, 0.678, 0.9996], ["Ga", 0.8179, 0.1543, 0.9993], ["N", 0.1687, 0.6696, 0.0089], ["N", 0.3473, 0.009, 0.0083], ["N", 0.1636, 0.1568, 0.0142], ["N", 0.3236, 0.4995, 0.0134], ["N", 0.5066, 0.8333, 0.0094], ["N", 0.5006, 0.3305, 0.0153], ["N", 0.6479, 0.6494, 0.013], ["N", 0.8306, 0.9953, 0.011], ["N", 0.6744, 0.1852, 0.0128], ["N", 0.8387, 0.514, 0.0104], ["N", 0.0024, 0.8378, 0.0092], ["N", 0.9995, 0.3257, 0.0077], ["Ga", 0.1668, 0.6671, 0.0445], ["Ga", 0.3352, 0.0008, 0.045], ["Ga", 0.1657, 0.1652, 0.0476], ["Ga", 0.3319, 0.5007, 0.0472], ["Ga", 0.5008, 0.8325, 0.0451], ["Ga", 0.5007, 0.3328, 0.0484], ["Ga", 0.665, 0.665, 0.0469], ["Ga", 0.8335, 0.9996, 0.0457], ["Ga", 0.6675, 0.1692, 0.0467], ["Ga", 0.8348, 0.5025, 0.0454], ["Ga", 0.0013, 0.8345, 0.0448], ["Ga", 0.9997, 0.3326, 0.0447], ["N", 0.0, 0.5, 0.0574], ["N", 0.1667, 0.8333, 0.0574], ["N", 0.0, 0.0, 0.0574], ["N", 0.1667, 0.3333, 0.0574], ["N", 0.3333, 0.6667, 0.0574], ["N", 0.3333, 0.1667, 0.0574], ["N", 0.5, 0.5, 0.0574], ["N", 0.6667, 0.8333, 0.0574], ["N", 0.5, 0.0, 0.0574], ["N", 0.6667, 0.3333, 0.0574], ["N", 0.8333, 0.6667, 0.0574], ["N", 0.8333, 0.1667, 0.0574], ["Ga", 0.0, 0.5, 0.0922], ["Ga", 0.1667, 0.8333, 0.0922], ["Ga", 0.0, 0.0, 0.0922], ["Ga", 0.1667, 0.3333, 0.0922], ["Ga", 0.3333, 0.6667, 0.0922], ["Ga", 0.3333, 0.1667, 0.0922], ["Ga", 0.5, 0.5, 0.0922], ["Ga", 0.6667, 0.8333, 0.0922], ["Ga", 0.5, 0.0, 0.0922], ["Ga", 0.6667, 0.3333, 0.0922], ["Ga", 0.8333, 0.6667, 0.0922], ["Ga", 0.8333, 0.1667, 0.0922], ["N", 0.1667, 0.6667, 0.1035], ["N", 0.3333, 1.0, 0.1035], ["N", 0.1667, 0.1667, 0.1035], ["N", 0.3333, 0.5, 0.1035], ["N", 0.5, 0.8333, 0.1035], ["N", 0.5, 0.3333, 0.1035], ["N", 0.6667, 0.6667, 0.1035], ["N", 0.8333, 1.0, 0.1035], ["N", 0.6667, 0.1667, 0.1035], ["N", 0.8333, 0.5, 0.1035], ["N", 0.0, 0.8333, 0.1035], ["N", 1.0, 0.3333, 0.1035], ["Ga", 0.1667, 0.6667, 0.1383], ["Ga", 0.3333, 1.0, 0.1383], ["Ga", 0.1667, 0.1667, 0.1383], ["Ga", 0.3333, 0.5, 0.1383], ["Ga", 0.5, 0.8333, 0.1383], ["Ga", 0.5, 0.3333, 0.1383], ["Ga", 0.6667, 0.6667, 0.1383], ["Ga", 0.8333, 1.0, 0.1383], ["Ga", 0.6667, 0.1667, 0.1383], ["Ga", 0.8333, 0.5, 0.1383], ["Ga", 0.0, 0.8333, 0.1383], ["Ga", 1.0, 0.3333, 0.1383], ["N", 0.0, 0.5, 0.1496], ["N", 0.1667, 0.8333, 0.1496], ["N", 0.0, 0.0, 0.1496], ["N", 0.1667, 0.3333, 0.1496], ["N", 0.3333, 0.6667, 0.1496], ["N", 0.3333, 0.1667, 0.1496], ["N", 0.5, 0.5, 0.1496], ["N", 0.6667, 0.8333, 0.1496], ["N", 0.5, 0.0, 0.1496], ["N", 0.6667, 0.3333, 0.1496], ["N", 0.8333, 0.6667, 0.1496], ["N", 0.8333, 0.1667, 0.1496], ["Ga", 0.0, 0.5, 0.1843], ["Ga", 0.1667, 0.8333, 0.1843], ["Ga", 0.0, 0.0, 0.1843], ["Ga", 0.1667, 0.3333, 0.1843], ["Ga", 0.3333, 0.6667, 0.1843], ["Ga", 0.3333, 0.1667, 0.1843], ["Ga", 0.5, 0.5, 0.1843], ["Ga", 0.6667, 0.8333, 0.1843], ["Ga", 0.5, 0.0, 0.1843], ["Ga", 0.6667, 0.3333, 0.1843], ["Ga", 0.8333, 0.6667, 0.1843], ["Ga", 0.8333, 0.1667, 0.1843], ["N", 0.1667, 0.6667, 0.1957], ["N", 0.3333, 1.0, 0.1957], ["N", 0.1667, 0.1667, 0.1957], ["N", 0.3333, 0.5, 0.1957], ["N", 0.5, 0.8333, 0.1957], ["N", 0.5, 0.3333, 0.1957], ["N", 0.6667, 0.6667, 0.1957], ["N", 0.8333, 1.0, 0.1957], ["N", 0.6667, 0.1667, 0.1957], ["N", 0.8333, 0.5, 0.1957], ["N", 0.0, 0.8333, 0.1957], ["N", 1.0, 0.3333, 0.1957], ["H", 0.3333, 1.0, 0.2138], ["H", 0.1667, 0.1667, 0.2138], ["H", 0.3333, 0.5, 0.2138], ["H", 0.5, 0.8333, 0.2138], ["H", 0.6667, 0.6667, 0.2138], ["H", 0.6667, 0.1667, 0.2138], ["H", 0.8333, 0.5, 0.2138], ["H", 0.0, 0.8333, 0.2138], ["H", 1.0, 0.3333, 0.2138], ["Ba", 0.38, 0.944, 0.7187], ["Sr", 0.8941, 0.7588, 0.6658], ["O", 0.1177, 0.7294, 0.7258], ["Ba", 0.6331, 0.3224, 0.7203], ["O", 0.6968, 0.3097, 0.8699], ["Ba", 0.085, 0.0025, 0.6076], ["Sr", 0.3733, 0.8433, 0.8253], ["O", 0.9714, 0.4795, 0.9648], ["O", 0.025, 0.9495, 0.9139], ["Ba", 0.3542, 0.4563, 0.6047], ["O", 0.3097, 0.3189, 0.9205], ["O", 0.1516, 0.4092, 0.8667], ["Sr", 0.1226, 0.2116, 0.8915], ["O", 0.2787, 0.1784, 0.8638], ["O", 0.8457, 0.3508, 0.8143], ["O", 0.3695, 0.3491, 0.521], ["O", 0.4019, 0.7187, 0.6344], ["O", 0.8943, 0.0776, 0.5884], ["O", 0.5763, 0.9384, 0.8499], ["O", 0.4603, 0.3139, 0.7546], ["Sr", 0.0423, 0.2279, 0.6941], ["Ba", 0.8838, 0.2719, 0.6101], ["O", 0.1715, 0.5041, 0.5186], ["Sr", 0.8818, 0.7109, 0.7246], ["Ba", 0.3437, 0.2038, 0.6611], ["O", 0.332, 0.3285, 0.98], ["Sr", 0.491, 0.294, 0.893], ["O", 0.9128, 0.2288, 0.9126], ["O", 0.8078, 0.4876, 0.7539], ["O", 0.9486, 0.3234, 0.6688], ["Ba", 0.3594, 0.1941, 0.7938], ["Ba", 0.5312, 0.5152, 0.9466], ["Ba", 0.1791, 0.7183, 0.615], ["O", 0.2791, 0.9794, 0.6336], ["Ba", 0.6425, 0.7631, 0.8357], ["O", 0.6281, 0.3853, 0.971], ["Ba", 0.9522, 0.4369, 0.8892], ["O", 0.2846, 0.1892, 0.5834], ["O", 0.6461, 0.1011, 0.6293], ["Ba", 0.6984, 0.2265, 0.7755], ["O", 0.7691, 0.7684, 0.9737], ["Ba", 0.7522, 0.5129, 0.8409], ["O", 0.1683, 0.6288, 0.9163], ["Ba", 0.8383, 0.9753, 0.9406], ["O", 0.3021, 0.3724, 0.6866], ["O", 0.8588, 0.7673, 0.8568], ["Ba", 0.1122, 0.8987, 0.8706], ["O", 0.4878, 0.1005, 0.9179], ["Ba", 0.7402, 0.5668, 0.6118], ["O", 0.59, 0.8113, 0.9111], ["Ba", 0.6874, 0.8992, 0.7194], ["O", 0.1932, 0.7883, 0.5299], ["Ba", 0.3641, 0.4644, 0.7269], ["O", 0.6262, 0.0942, 0.7372], ["O", 0.4383, 0.949, 0.5738], ["O", 0.825, 0.5519, 0.6922], ["O", 0.9067, 0.9222, 0.6992], ["Ba", 0.5647, 0.4075, 0.5541], ["Ba", 0.3438, 0.6563, 0.8819], ["Sr", 0.7272, 0.7049, 0.8939], ["Ba", 0.4907, 0.6298, 0.6661], ["O", 0.6334, 0.8562, 0.533], ["O", 0.1581, 0.4974, 0.5835], ["Ba", 0.6509, 0.0499, 0.8923], ["Ba", 0.7144, 0.2797, 0.943], ["O", 0.7248, 0.5203, 0.918], ["Sr", 0.6502, 0.1732, 0.8352], ["O", 0.7973, 0.6149, 0.5333], ["O", 0.0388, 0.0906, 0.9688], ["O", 0.5597, 0.6135, 0.5811], ["Ba", 0.1028, 0.4947, 0.829], ["O", 0.1766, 0.7202, 0.8517], ["O", 0.4901, 0.1418, 0.6851], ["O", 0.7123, 0.3209, 0.5806], ["O", 0.9476, 0.6112, 0.6388], ["O", 0.0432, 0.8044, 0.5807], ["Sr", 0.4631, 0.9502, 0.6568], ["Sr", 0.2428, 0.9829, 0.5548], ["Ba", 0.8268, 0.8375, 0.5556], ["O", 0.1057, 0.4149, 0.7232], ["Ba", 0.9824, 0.6833, 0.9398], ["O", 0.3753, 0.6269, 0.8234], ["Ba", 0.1492, 0.4242, 0.9446], ["O", 0.1928, 0.8708, 0.9641], ["O", 0.6717, 0.0567, 0.9735], ["Ba", 0.74, 0.3432, 0.6603], ["Sr", 0.6677, 0.1137, 0.5541], ["O", 0.3584, 0.6357, 0.9667], ["O", 0.5422, 0.4173, 0.8113], ["Sr", 0.3622, 0.4047, 0.8428], ["Ba", 0.0567, 0.544, 0.7537], ["Ba", 0.3895, 0.7223, 0.5547], ["Sr", 0.6334, 0.5289, 0.7712], ["Ba", 0.9964, 0.5798, 0.5548], ["O", 0.546, 0.5582, 0.8663], ["Ba", 0.3912, 0.842, 0.9407], ["O", 0.7206, 0.7444, 0.6396], ["Sr", 0.4831, 0.1485, 0.6049], ["O", 0.8742, 0.2138, 0.5302], ["O", 0.0481, 0.0149, 0.5323], ["O", 0.4807, 0.0698, 0.8025], ["O", 0.5227, 0.3642, 0.6312], ["Ba", 0.0888, 0.2516, 0.5542], ["O", 0.5438, 0.1757, 0.5229], ["Ba", 0.081, 0.5671, 0.687], ["Ba", 0.6394, 0.8702, 0.6113], ["Sr", 0.2241, 0.0951, 0.9433], ["O", 0.4624, 0.8072, 0.6931], ["O", 0.6342, 0.6642, 0.7374]]}, "structure_after_r2scan": {"lattice_angstrom": [[9.567, 5.524, 0.0], [-9.567, 5.524, 0.0], [0.0, 0.0, 56.357]], "sites_fractional": [["Ga", 0.016, 0.4944, 0.4959], ["Ga", 0.1653, 0.8291, 0.4991], ["Ga", 0.0067, 0.0014, 0.5001], ["Ga", 0.1797, 0.3522, 0.4965], ["Ga", 0.3131, 0.6553, 0.4958], ["Ga", 0.3417, 0.1918, 0.4981], ["Ga", 0.4899, 0.4885, 0.4963], ["Ga", 0.6568, 0.8384, 0.5009], ["Ga", 0.4978, 0.0185, 0.4973], ["Ga", 0.6596, 0.3128, 0.4973], ["Ga", 0.8254, 0.6557, 0.5012], ["Ga", 0.843, 0.1688, 0.4988], ["N", 0.1604, 0.6693, 0.4838], ["N", 0.3261, 0.0088, 0.4878], ["N", 0.1668, 0.1735, 0.4869], ["N", 0.3413, 0.5092, 0.4837], ["N", 0.4859, 0.8354, 0.4888], ["N", 0.512, 0.3375, 0.4843], ["N", 0.6604, 0.6657, 0.4893], ["N", 0.8337, 0.9956, 0.4883], ["N", 0.6747, 0.1598, 0.4849], ["N", 0.8352, 0.4893, 0.4896], ["N", 0.9946, 0.8264, 0.4885], ["N", 0.0038, 0.3281, 0.4845], ["Ga", 0.1659, 0.6676, 0.4503], ["Ga", 0.3315, 0.0009, 0.4524], ["Ga", 0.1658, 0.1669, 0.4522], ["Ga", 0.334, 0.5006, 0.4501], ["Ga", 0.4986, 0.8338, 0.4527], ["Ga", 0.5012, 0.3335, 0.4506], ["Ga", 0.6662, 0.6673, 0.4532], ["Ga", 0.8338, 0.9996, 0.4532], ["Ga", 0.6685, 0.166, 0.4511], ["Ga", 0.8336, 0.4989, 0.4529], ["Ga", 0.999, 0.8322, 0.4532], ["Ga", 0.9998, 0.3318, 0.4508], ["N", 0.0, 0.5, 0.4404], ["N", 0.1667, 0.8333, 0.4404], ["N", 0.0, 0.0, 0.4404], ["N", 0.1667, 0.3333, 0.4404], ["N", 0.3333, 0.6667, 0.4404], ["N", 0.3333, 0.1667, 0.4404], ["N", 0.5, 0.5, 0.4404], ["N", 0.6667, 0.8333, 0.4404], ["N", 0.5, 0.0, 0.4404], ["N", 0.6667, 0.3333, 0.4404], ["N", 0.8333, 0.6667, 0.4404], ["N", 0.8333, 0.1667, 0.4404], ["Ga", 0.0, 0.5, 0.4057], ["Ga", 0.1667, 0.8333, 0.4057], ["Ga", 0.0, 0.0, 0.4057], ["Ga", 0.1667, 0.3333, 0.4057], ["Ga", 0.3333, 0.6667, 0.4057], ["Ga", 0.3333, 0.1667, 0.4057], ["Ga", 0.5, 0.5, 0.4057], ["Ga", 0.6667, 0.8333, 0.4057], ["Ga", 0.5, 0.0, 0.4057], ["Ga", 0.6667, 0.3333, 0.4057], ["Ga", 0.8333, 0.6667, 0.4057], ["Ga", 0.8333, 0.1667, 0.4057], ["N", 0.1667, 0.6667, 0.3943], ["N", 0.3333, 1.0, 0.3943], ["N", 0.1667, 0.1667, 0.3943], ["N", 0.3333, 0.5, 0.3943], ["N", 0.5, 0.8333, 0.3943], ["N", 0.5, 0.3333, 0.3943], ["N", 0.6667, 0.6667, 0.3943], ["N", 0.8333, 1.0, 0.3943], ["N", 0.6667, 0.1667, 0.3943], ["N", 0.8333, 0.5, 0.3943], ["N", 0.0, 0.8333, 0.3943], ["N", 1.0, 0.3333, 0.3943], ["Ga", 0.1667, 0.6667, 0.3596], ["Ga", 0.3333, 1.0, 0.3596], ["Ga", 0.1667, 0.1667, 0.3596], ["Ga", 0.3333, 0.5, 0.3596], ["Ga", 0.5, 0.8333, 0.3596], ["Ga", 0.5, 0.3333, 0.3596], ["Ga", 0.6667, 0.6667, 0.3596], ["Ga", 0.8333, 1.0, 0.3596], ["Ga", 0.6667, 0.1667, 0.3596], ["Ga", 0.8333, 0.5, 0.3596], ["Ga", 0.0, 0.8333, 0.3596], ["Ga", 1.0, 0.3333, 0.3596], ["N", 0.0, 0.5, 0.3482], ["N", 0.1667, 0.8333, 0.3482], ["N", 0.0, 0.0, 0.3482], ["N", 0.1667, 0.3333, 0.3482], ["N", 0.3333, 0.6667, 0.3482], ["N", 0.3333, 0.1667, 0.3482], ["N", 0.5, 0.5, 0.3482], ["N", 0.6667, 0.8333, 0.3482], ["N", 0.5, 0.0, 0.3482], ["N", 0.6667, 0.3333, 0.3482], ["N", 0.8333, 0.6667, 0.3482], ["N", 0.8333, 0.1667, 0.3482], ["Ga", 0.0, 0.5, 0.3135], ["Ga", 0.1667, 0.8333, 0.3135], ["Ga", 0.0, 0.0, 0.3135], ["Ga", 0.1667, 0.3333, 0.3135], ["Ga", 0.3333, 0.6667, 0.3135], ["Ga", 0.3333, 0.1667, 0.3135], ["Ga", 0.5, 0.5, 0.3135], ["Ga", 0.6667, 0.8333, 0.3135], ["Ga", 0.5, 0.0, 0.3135], ["Ga", 0.6667, 0.3333, 0.3135], ["Ga", 0.8333, 0.6667, 0.3135], ["Ga", 0.8333, 0.1667, 0.3135], ["N", 0.1667, 0.6667, 0.3022], ["N", 0.3333, 1.0, 0.3022], ["N", 0.1667, 0.1667, 0.3022], ["N", 0.3333, 0.5, 0.3022], ["N", 0.5, 0.8333, 0.3022], ["N", 0.5, 0.3333, 0.3022], ["N", 0.6667, 0.6667, 0.3022], ["N", 0.8333, 1.0, 0.3022], ["N", 0.6667, 0.1667, 0.3022], ["N", 0.8333, 0.5, 0.3022], ["N", 0.0, 0.8333, 0.3022], ["N", 1.0, 0.3333, 0.3022], ["H", 0.3333, 1.0, 0.2841], ["H", 0.1667, 0.1667, 0.2841], ["H", 0.3333, 0.5, 0.2841], ["H", 0.5, 0.8333, 0.2841], ["H", 0.6667, 0.6667, 0.2841], ["H", 0.6667, 0.1667, 0.2841], ["H", 0.8333, 0.5, 0.2841], ["H", 0.0, 0.8333, 0.2841], ["H", 1.0, 0.3333, 0.2841], ["Ga", 0.9969, 0.4991, 0.997], ["Ga", 0.1746, 0.8407, 0.9966], ["Ga", 0.0035, 0.0069, 0.9982], ["Ga", 0.178, 0.3232, 0.0015], ["Ga", 0.3359, 0.6627, 0.9983], ["Ga", 0.3374, 0.1818, 0.0022], ["Ga", 0.4781, 0.4796, 0.004], ["Ga", 0.6743, 0.8216, 0.999], ["Ga", 0.5279, 0.0123, 0.9996], ["Ga", 0.6657, 0.3476, 0.0007], ["Ga", 0.8227, 0.678, 0.9994], ["Ga", 0.8179, 0.1534, 0.9993], ["N", 0.1686, 0.6689, 0.009], ["N", 0.3473, 0.0093, 0.0083], ["N", 0.1647, 0.1577, 0.0141], ["N", 0.3246, 0.4997, 0.0136], ["N", 0.5068, 0.8335, 0.0095], ["N", 0.5013, 0.3319, 0.0151], ["N", 0.6489, 0.6504, 0.013], ["N", 0.8314, 0.9951, 0.0109], ["N", 0.6743, 0.1841, 0.0128], ["N", 0.838, 0.5131, 0.0102], ["N", 0.0029, 0.8374, 0.0093], ["N", 1.0, 0.3253, 0.0078], ["Ga", 0.1667, 0.6669, 0.0444], ["Ga", 0.3354, 0.0011, 0.0448], ["Ga", 0.1658, 0.1652, 0.0475], ["Ga", 0.3321, 0.5008, 0.0473], ["Ga", 0.5009, 0.8326, 0.0451], ["Ga", 0.5007, 0.3329, 0.0482], ["Ga", 0.665, 0.665, 0.0469], ["Ga", 0.8336, 0.9995, 0.0456], ["Ga", 0.6675, 0.1693, 0.0466], ["Ga", 0.8345, 0.5025, 0.0452], ["Ga", 0.0012, 0.8345, 0.0448], ["Ga", 0.9998, 0.3324, 0.0446], ["N", 0.0, 0.5, 0.0574], ["N", 0.1667, 0.8333, 0.0574], ["N", 0.0, 0.0, 0.0574], ["N", 0.1667, 0.3333, 0.0574], ["N", 0.3333, 0.6667, 0.0574], ["N", 0.3333, 0.1667, 0.0574], ["N", 0.5, 0.5, 0.0574], ["N", 0.6667, 0.8333, 0.0574], ["N", 0.5, 0.0, 0.0574], ["N", 0.6667, 0.3333, 0.0574], ["N", 0.8333, 0.6667, 0.0574], ["N", 0.8333, 0.1667, 0.0574], ["Ga", 0.0, 0.5, 0.0922], ["Ga", 0.1667, 0.8333, 0.0922], ["Ga", 0.0, 0.0, 0.0922], ["Ga", 0.1667, 0.3333, 0.0922], ["Ga", 0.3333, 0.6667, 0.0922], ["Ga", 0.3333, 0.1667, 0.0922], ["Ga", 0.5, 0.5, 0.0922], ["Ga", 0.6667, 0.8333, 0.0922], ["Ga", 0.5, 0.0, 0.0922], ["Ga", 0.6667, 0.3333, 0.0922], ["Ga", 0.8333, 0.6667, 0.0922], ["Ga", 0.8333, 0.1667, 0.0922], ["N", 0.1667, 0.6667, 0.1035], ["N", 0.3333, 1.0, 0.1035], ["N", 0.1667, 0.1667, 0.1035], ["N", 0.3333, 0.5, 0.1035], ["N", 0.5, 0.8333, 0.1035], ["N", 0.5, 0.3333, 0.1035], ["N", 0.6667, 0.6667, 0.1035], ["N", 0.8333, 1.0, 0.1035], ["N", 0.6667, 0.1667, 0.1035], ["N", 0.8333, 0.5, 0.1035], ["N", 0.0, 0.8333, 0.1035], ["N", 1.0, 0.3333, 0.1035], ["Ga", 0.1667, 0.6667, 0.1383], ["Ga", 0.3333, 1.0, 0.1383], ["Ga", 0.1667, 0.1667, 0.1383], ["Ga", 0.3333, 0.5, 0.1383], ["Ga", 0.5, 0.8333, 0.1383], ["Ga", 0.5, 0.3333, 0.1383], ["Ga", 0.6667, 0.6667, 0.1383], ["Ga", 0.8333, 1.0, 0.1383], ["Ga", 0.6667, 0.1667, 0.1383], ["Ga", 0.8333, 0.5, 0.1383], ["Ga", 0.0, 0.8333, 0.1383], ["Ga", 1.0, 0.3333, 0.1383], ["N", 0.0, 0.5, 0.1496], ["N", 0.1667, 0.8333, 0.1496], ["N", 0.0, 0.0, 0.1496], ["N", 0.1667, 0.3333, 0.1496], ["N", 0.3333, 0.6667, 0.1496], ["N", 0.3333, 0.1667, 0.1496], ["N", 0.5, 0.5, 0.1496], ["N", 0.6667, 0.8333, 0.1496], ["N", 0.5, 0.0, 0.1496], ["N", 0.6667, 0.3333, 0.1496], ["N", 0.8333, 0.6667, 0.1496], ["N", 0.8333, 0.1667, 0.1496], ["Ga", 0.0, 0.5, 0.1843], ["Ga", 0.1667, 0.8333, 0.1843], ["Ga", 0.0, 0.0, 0.1843], ["Ga", 0.1667, 0.3333, 0.1843], ["Ga", 0.3333, 0.6667, 0.1843], ["Ga", 0.3333, 0.1667, 0.1843], ["Ga", 0.5, 0.5, 0.1843], ["Ga", 0.6667, 0.8333, 0.1843], ["Ga", 0.5, 0.0, 0.1843], ["Ga", 0.6667, 0.3333, 0.1843], ["Ga", 0.8333, 0.6667, 0.1843], ["Ga", 0.8333, 0.1667, 0.1843], ["N", 0.1667, 0.6667, 0.1957], ["N", 0.3333, 1.0, 0.1957], ["N", 0.1667, 0.1667, 0.1957], ["N", 0.3333, 0.5, 0.1957], ["N", 0.5, 0.8333, 0.1957], ["N", 0.5, 0.3333, 0.1957], ["N", 0.6667, 0.6667, 0.1957], ["N", 0.8333, 1.0, 0.1957], ["N", 0.6667, 0.1667, 0.1957], ["N", 0.8333, 0.5, 0.1957], ["N", 0.0, 0.8333, 0.1957], ["N", 1.0, 0.3333, 0.1957], ["H", 0.3333, 1.0, 0.2138], ["H", 0.1667, 0.1667, 0.2138], ["H", 0.3333, 0.5, 0.2138], ["H", 0.5, 0.8333, 0.2138], ["H", 0.6667, 0.6667, 0.2138], ["H", 0.6667, 0.1667, 0.2138], ["H", 0.8333, 0.5, 0.2138], ["H", 0.0, 0.8333, 0.2138], ["H", 1.0, 0.3333, 0.2138], ["Ba", 0.3972, 0.955, 0.7198], ["Sr", 0.9045, 0.7591, 0.6657], ["O", 0.1398, 0.7374, 0.7296], ["Ba", 0.669, 0.3266, 0.7182], ["O", 0.6989, 0.2902, 0.8682], ["Ba", 0.0885, 0.0169, 0.6071], ["Sr", 0.3863, 0.848, 0.826], ["O", 0.9715, 0.4763, 0.9648], ["O", 0.0266, 0.9476, 0.9136], ["Ba", 0.3481, 0.4676, 0.6053], ["O", 0.3139, 0.3123, 0.9201], ["O", 0.1479, 0.4052, 0.8668], ["Sr", 0.1222, 0.2078, 0.8921], ["O", 0.2739, 0.1727, 0.864], ["O", 0.8594, 0.3524, 0.8116], ["O", 0.3657, 0.3517, 0.5207], ["O", 0.4005, 0.7179, 0.6326], ["O", 0.8939, 0.0794, 0.5867], ["O", 0.5886, 0.9232, 0.8497], ["O", 0.4935, 0.306, 0.7546], ["Sr", 0.0573, 0.2285, 0.6993], ["Ba", 0.8835, 0.2887, 0.6043], ["O", 0.1739, 0.5079, 0.5191], ["Sr", 0.9036, 0.7156, 0.7251], ["Ba", 0.3567, 0.2159, 0.6618], ["O", 0.3326, 0.3304, 0.9797], ["Sr", 0.4871, 0.2815, 0.8916], ["O", 0.9113, 0.2226, 0.9131], ["O", 0.8323, 0.4945, 0.7536], ["O", 0.9651, 0.3342, 0.6765], ["Ba", 0.3796, 0.1949, 0.7932], ["Ba", 0.5307, 0.5058, 0.9456], ["Ba", 0.1746, 0.7231, 0.615], ["O", 0.2787, 0.9869, 0.6339], ["Ba", 0.6354, 0.7384, 0.8337], ["O", 0.6254, 0.3753, 0.9704], ["Ba", 0.9494, 0.4312, 0.89], ["O", 0.282, 0.1955, 0.5813], ["O", 0.648, 0.1107, 0.6287], ["Ba", 0.7124, 0.2288, 0.7736], ["O", 0.769, 0.7649, 0.9734], ["Ba", 0.7409, 0.4927, 0.8402], ["O", 0.1682, 0.6217, 0.9168], ["Ba", 0.836, 0.9691, 0.9404], ["O", 0.3095, 0.3771, 0.6883], ["O", 0.8536, 0.7476, 0.8554], ["Ba", 0.1088, 0.8947, 0.8703], ["O", 0.4898, 0.0941, 0.9175], ["Ba", 0.7294, 0.5719, 0.6116], ["O", 0.5889, 0.802, 0.9114], ["Ba", 0.6962, 0.8939, 0.7174], ["O", 0.1955, 0.7935, 0.5297], ["Ba", 0.3864, 0.4594, 0.7289], ["O", 0.651, 0.0882, 0.7355], ["O", 0.4377, 0.9544, 0.5739], ["O", 0.8487, 0.5608, 0.6923], ["O", 0.924, 0.9209, 0.6999], ["Ba", 0.5548, 0.4085, 0.5545], ["Ba", 0.3453, 0.6529, 0.8817], ["Sr", 0.7227, 0.6935, 0.8927], ["Ba", 0.4888, 0.6314, 0.6652], ["O", 0.6322, 0.8622, 0.5326], ["O", 0.1328, 0.4931, 0.584], ["Ba", 0.6512, 0.0403, 0.8919], ["Ba", 0.7145, 0.2727, 0.9425], ["O", 0.7307, 0.5132, 0.9168], ["Sr", 0.6878, 0.1611, 0.834], ["O", 0.7943, 0.6176, 0.5333], ["O", 0.0389, 0.0836, 0.9683], ["O", 0.5513, 0.6233, 0.5802], ["Ba", 0.1044, 0.5052, 0.8302], ["O", 0.1944, 0.7339, 0.8529], ["O", 0.501, 0.1472, 0.6855], ["O", 0.7032, 0.3204, 0.5793], ["O", 0.935, 0.5956, 0.6364], ["O", 0.0457, 0.8155, 0.5807], ["Sr", 0.466, 0.9588, 0.6568], ["Sr", 0.2435, 0.9888, 0.5545], ["Ba", 0.8256, 0.8437, 0.5558], ["O", 0.1336, 0.4224, 0.7287], ["Ba", 0.9828, 0.6805, 0.9397], ["O", 0.3676, 0.6199, 0.8236], ["Ba", 0.1506, 0.4219, 0.9449], ["O", 0.1942, 0.8676, 0.9642], ["O", 0.6728, 0.0547, 0.9735], ["Ba", 0.7794, 0.3587, 0.6597], ["Sr", 0.6617, 0.1145, 0.5529], ["O", 0.359, 0.6338, 0.967], ["O", 0.5417, 0.4269, 0.8104], ["Sr", 0.3519, 0.3948, 0.8424], ["Ba", 0.0782, 0.5526, 0.7584], ["Ba", 0.3925, 0.7279, 0.5552], ["Sr", 0.6548, 0.5282, 0.7708], ["Ba", 0.9971, 0.5893, 0.5543], ["O", 0.5402, 0.5419, 0.8659], ["Ba", 0.3923, 0.8368, 0.9405], ["O", 0.7253, 0.7504, 0.6404], ["Sr", 0.4816, 0.153, 0.6047], ["O", 0.8726, 0.2184, 0.53], ["O", 0.0467, 0.0175, 0.5321], ["O", 0.5066, 0.077, 0.8037], ["O", 0.5018, 0.3775, 0.6286], ["Ba", 0.0928, 0.255, 0.5533], ["O", 0.5381, 0.1772, 0.5225], ["Ba", 0.119, 0.5753, 0.693], ["Ba", 0.6449, 0.8835, 0.6119], ["Sr", 0.2232, 0.0885, 0.9428], ["O", 0.4593, 0.8072, 0.692], ["O", 0.6485, 0.6629, 0.7378]]}, "definitions": "The barrier for holes is the channel's valence edge less the insulator's, and that for electrons is the insulator's conduction edge less the channel's. By our own rule, the glass's valence edge passes over one filled level for every 20 anions, which in oxides usually puts it 0.2 to 0.7 eV under the highest, and with nitrogen can put it further. Its conduction edge passes over up to as many empty levels that are spread over fewer than ten atoms.", "run_times": ["r²SCAN and HSE06 on the channel's crystal (4 atoms): 11 s on 16 vCPUs (Intel Xeon).", "melt, quench and vibrations of the glass with PET-MAD, 6 runs (92 atoms): 1,122 to 1,205 s each on 4 vCPUs (AMD EPYC, Intel Xeon).", "r²SCAN relaxation of the glass in the DFT code, 6 runs (92 atoms): 292 to 1,151 s each on 16 vCPUs (AMD EPYC, Intel Xeon).", "levels of the glass in the DFT code, once with HSE06 and twice with dielectric-dependent PBE0, 6 runs (92 atoms): 361 to 1,125 s each on 16 vCPUs (AMD EPYC, Intel Xeon).", "melt and quench of the insulator on the channel with PET-MAD, 10 runs (277 atoms): 1,008 to 3,112 s each on 16 vCPUs (AMD EPYC).", "r²SCAN relaxation of the stack in the DFT code, 10 runs (367 atoms): 576 to 1,759 s each on 16 vCPUs (AMD EPYC, Intel Xeon)."]}